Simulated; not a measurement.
{"formula": "Pu2Hf2O5S2", "space_group": "I4/mmm", "property": "relaxed structure and formation energy", "method": {"name": "r²SCAN", "program": "dft", "known_error": "On compounds of Pa to Cm in our tests, with or without rVV10, it missed over 50 measured formation enthalpies by 0.07 to 0.08 eV per atom and 147 volumes by 2.2% on average."}, "notes": ["A learned potential took the relaxation's first steps, and DFT finished it. No distortion of lower symmetry was looked for, except any that an order of spins or orbitals brings, so the crystal may be unstable against one.", "The values with spin–orbit coupling rest on a further run, with no atom moved and the spins started along c. All the others leave it out. With Pa to Cm we haven't tested the coupling's effect on the formation energy against measurement, and it can differ much between functionals and between programs.", "The hull is built from a list of measured and predicted phases of these elements, in the same method. Most of those were relaxed by a learned potential and then loosely by DFT, which in a few left the potential's cell as it was.", "In our tests the cohesive energies of 22 transition metals missed by 0.4 eV per atom on average, and a compound carries its elements' errors in proportion.", "In our tests the cohesive energies of Th to Cm missed by up to 1 eV per atom.", "The density takes Pu's mass number as 244.", "A label such as O1 counts that element's sites, in the structure's order.", "Our list of phases has no other structure of this formula, so none was compared.", "A partly filled 5f shell has several states in r²SCAN, and a calculation can end in one that is up to 0.1 eV per atom above the lowest, with another gap and another ranking of the magnetic orders.", "The moments on plutonium are the spins alone, without the orbital moment, which opposes the spin and is usually as large or larger. The real moments on plutonium, and their order, may be quite different, or they may vanish. With five 5f electrons plutonium's real moment is about 1 μB at most, and with six it is zero, so a larger spin here doesn't mean a larger real moment.", "Plutonium has no stable isotope, so this crystal is radioactive.", "Its two gaps alone don't show whether spin–orbit coupling has inverted the bands.", "r²SCAN can give a metal moments that are too large, or that the real one lacks, and can choose the wrong order."], "caution": "Some of these results are doubtful; see the notes after them.", "values": {"formation_energy_eV_per_atom": -3.266, "energy_above_hull_meV_per_atom": 9, "cohesive_energy_eV_per_atom": 6.84, "band_gap_eV": 0.0, "states_at_fermi_level_per_eV_per_atom": 0.06, "unenhanced_sommerfeld_coefficient_mJ_per_K2_per_mol_of_atoms": 0.15, "density_g_per_cm3": 8.77, "volume_Å3_per_atom": 17.03, "magnetic_order": "ferromagnetic", "kind_of_order_is_decided_in_this_method": false, "net_moment_μB_per_formula_unit": 10.0, "formation_energy_with_spin_orbit_eV_per_atom": -3.238, "band_gap_with_spin_orbit_eV": 0.1, "dimensions_of_bonding": 3, "is_polar": false, "nearest_neighbours_Å": {"Hf–O": 1.94, "Pu–O": 2.55, "Pu–S": 2.9}, "neighbours": {"Pu": "4 O at 2.55 Å and 5 S (1 at 2.90 and 4 at 2.92 Å)", "Hf": "5 O (1 at 1.94 and 4 at 2.06 Å) and 1 S at 2.95 Å [HfO₅S octahedron, uneven bonds, angles 75 to 105°]", "O1": "2 Hf at 1.94 Å (180° apart)", "O2": "2 Hf at 2.06 Å (149° apart) and 2 Pu at 2.55 Å", "S": "5 Pu (1 at 2.90 and 4 at 2.92 Å) and 1 Hf at 2.95 Å"}, "shortest_distances_of_other_pairs_Å": {"Pu–Hf": 3.53, "Hf–Hf": 3.88, "Pu–Pu": 3.97}, "lowest_mixture_of_other_formulas": [{"formula": "HfO2", "space_group": "P2_1/c", "share_of_atoms": 0.545, "formation_energy_eV_per_atom": -3.802, "structure_is_from": "the Materials Project"}, {"formula": "Pu2S3", "space_group": "Pnma", "share_of_atoms": 0.227, "formation_energy_eV_per_atom": -2.167, "structure_is_by_analogy": true}, {"formula": "Pu2O2S", "space_group": "P-3m1", "share_of_atoms": 0.227, "formation_energy_eV_per_atom": -3.121, "structure_is_from": "the Materials Project"}], "energy_above_that_mixture_meV_per_atom": 9}, "structure": {"cell": {"a": 3.972, "c": 23.737}, "sites": [["Pu", "4e", 0, 0, 0.3283], ["Hf", "4e", 0, 0, 0.0817], ["O", "2a", 0, 0, 0], ["O", "8g", 0, 0.5, 0.1045], ["S", "4e", 0, 0, 0.206]], "relaxed_in": "r²SCAN", "before_relaxation": {"source": "a calculated one from the Alexandria database", "space_group": "I4/mmm", "cell": {"a": 3.965, "c": 23.759}, "sites": [["Pu", "4e", 0, 0, 0.326], ["Hf", "4e", 0, 0, 0.082], ["O", "2a", 0, 0, 0], ["O", "8g", 0, 0.5, 0.1057], ["S", "4e", 0, 0, 0.206]]}}, "notes_on_the_results": {"notes": ["The states at the Fermi level are averaged over about 0.1 eV. Its bands overlap so little that this average may be what gives it most of them, so they and the Sommerfeld coefficient are only rough.", "Through its 4 O and 5 S, Pu shares faces with 4 Pu and 4 Hf, edges with 4 Pu, and corners with 4 Pu and 1 Hf. Through its 5 O and 1 S, Hf shares faces with 4 Pu, and corners with 1 Pu and 5 Hf (Hf–O–Hf 149 to 180°).", "The formation energy is relative to distorted δ-Pu (not its usual form, antiferromagnetic in r²SCAN, unlike the real metal), hcp Hf, O₂ molecules and orthorhombic S₈.", "The magnetic order is undecided, since the lowest states are too close to rank with confidence.", "It has no gap, as the valence and conduction bands overlap, by at least 0.05 eV. r²SCAN puts the filled 5f levels of plutonium too high and the empty ones too low, which can close a gap, and then makes its magnetic order unreliable. Such salts are usually insulators, so the real crystal may well have a gap."]}, "run_times": {"relaxation_and_ground_state": ["The learned potential PET-OMat, first guess at the structure, which DFT may not use (11 atoms): 14 s on 4 vCPUs (AMD EPYC).", "r²SCAN single point, 9 runs (spin-polarised): from 24 s (11 atoms, 100 k-points, light settings) to 79 s (22 atoms, 50 k-points, light settings) on 4 vCPUs (Intel Xeon), summing to 7.0 min.", "r²SCAN single point, 9 runs (spin-polarised): from 15 s (22 atoms, 64 k-points, light settings) to 7.2 min (44 atoms, 128 k-points, light settings) on 16 vCPUs (Intel Xeon), summing to 15 min.", "r²SCAN relaxation (11 atoms, 200 k-points, spin-polarised, 9 steps): 69 s on 16 vCPUs (Intel Xeon).", "r²SCAN single point with band energies, 5 runs (11 atoms, 784 k-points, spin-polarised): from 41 s (bands at 26 k-points) to 88 s (bands at 347 k-points) on 16 vCPUs (Intel Xeon), summing to 5.0 min.", "r²SCAN single point with density of states (11 atoms, 144 k-points, 1,152-point k-mesh for the density of states, spin-polarised): 28 s on 16 vCPUs (Intel Xeon).", "r²SCAN+SOC single point with density of states (11 atoms, 144 k-points, 1,152-point k-mesh for the density of states): 4.4 min on 16 vCPUs (Intel Xeon).", "r²SCAN+SOC single point with band energies, 2 runs (11 atoms, 144 k-points): 2.1 min (bands at 18 k-points) and 4.1 min (with a search for the band edges over many further k-points) on 16 vCPUs (Intel Xeon).", "Together these used 9.1 vCPU-hours."]}}